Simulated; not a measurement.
{"formula": "Ag2SO4", "space_group": "Fddd", "property": "point defect", "of": {"defect": "interstitial Cu"}, "method": {"name": "r²SCAN supercell at one k-point, searched from several starting structures in PBEsol, corrected for its size, and set against HSE06's band edges", "program": "VASP 6.6.1, with our DFT code for the band edges and the permittivity, and pydefect 0.10.1 for the correction", "known_error": "This sort of defect wasn't checked systematically, but donors' levels deeper than 0.1 eV were 0.4 eV from measured ones on average, and anion vacancies' 0.6 eV; formation energies were 0.5 eV off for Schottky and Frenkel pairs, nearly all in halides, and a like calculation of neutral oxygen vacancies was 0.8 eV off."}, "notes": ["Charges from +3 to −1 were calculated, in a supercell of 56 atoms whose images lie 10.0 Å apart. There, at one mean-value k-point, away from Γ, VASP relaxed ten defect structures with PBEsol, and then, with r²SCAN, the best at each charge that the defect held. A relaxation stops, often at its first step in the second functional, once it is predicted to gain under 4 meV more in the first or 8 meV in the second, and that gain is counted. One that runs out of steps may have up to 50 meV left. The size correction (after Kumagai and Oba) uses a static permittivity of 6.1 to 15.6 by axis.", "Only its likeliest places were calculated, so a lower one may have been missed. Only the nearest neighbours are listed, so longer bonds may be left out.", "The remaining notes are on the crystal's structure and ground state.", "r²SCAN puts Cu's and Ag's filled d levels too high, so such a compound's gap is typically 0.8 to 1.5 eV too narrow, and can close."], "caution": "Some of these results are doubtful; see the notes after them.", "structure": {"origin_choice": 2, "cell": {"a": 5.573, "b": 10.963, "c": 12.541}, "sites": [["Ag", "16f", 0.125, 0.4263, 0.125], ["S", "8a", 0.125, 0.125, 0.125], ["O", "32h", 0.0267, 0.2955, 0.4436]], "relaxed_in": "r²SCAN", "starting_structure": "a measured one from the Crystallography Open Database"}, "values": {"stable_charges": null, "transition_levels": null, "formation_energy_with_fermi_level_at_valence_band_top_eV": null, "formation_energy_with_fermi_level_in_mid_gap_eV": null}, "ground_state": {"method": "r²SCAN", "program": "our DFT code", "energy_above_hull_meV_per_atom": 0, "magnetic_order": "none"}, "notes_on_the_results": {"notes": ["The band edges are HSE06's, by our DFT code, 3.0 eV apart. Aligned by the mean electrostatic potential, HSE06's valence-band top lies 0.88 eV below r²SCAN's, and its conduction-band bottom 0.49 eV above r²SCAN's, whose gap is 1.64 eV with the supercell's settings. Unless it is said below, a deep level stays put while those edges move, so its depth changes by that edge's shift.", "The defect's levels aren't settled, since at a charge of −1 the whole cell rearranged. Started from the same rearrangement, the perfect supercell gains nothing that matters in PBEsol, so the rearrangement is the defect's own, and reaches too far for this cell.", "The study goes on without counting those runs of the defect, so none of the numbers below is settled. As the Fermi level rises through the gap, the defect's charge goes from +1 to 0. (+1/0) is shallow: no deeper state of its electron was found, and a hydrogen-like model with a calculated band mass of 0.47 free-electron masses binds it by roughly 0.063 eV.", "At a charge of +1, it has 2 O at 1.90 Å.", "Formation energy, not settled: 1.87 eV with the Fermi level in mid-gap (0.36 eV at the valence-band top and 3.31 eV at the conduction-band bottom), under the conditions of growth that favour the defect most, with a chemical potential, counted from the element at 0 K, of −1.01 eV for Cu, in equilibrium with solid Ag₃SO₄ from our own calculations and solid CuSO₄ from the Materials Project.", "At a charge of −1 at least one starting structure didn't settle, or rearranged the whole cell, and is left out. Where Cu has a partly filled d or f shell, its levels are less sure, since r²SCAN misplaces such a shell.", "These further numbers aren't settled. Another state at a charge of −1 isn't counted, since the whole cell rearranged. If it is counted, then by r²SCAN's own states, at +1 and −1, (+1/−1) lies 0.46 eV below the conduction-band bottom.", "The remaining notes are on the crystal's structure and ground state.", "Its cell's b ends 7% longer than in the measured structure from which it began, which is beyond the usual error."]}, "run_times": {"this_property": ["Our DFT code, r²SCAN single point (14 atoms, 4×4×4 k-mesh): 10 s on 4 vCPUs (AMD EPYC).", "Our DFT code, HSE06 single point with band energies (14 atoms, 4×4×4 k-mesh, bands at 1 k-point): 40 s on 16 vCPUs (AMD EPYC).", "Our DFT code, r²SCAN single point with band energies (14 atoms, 162 k-points, bands at 4 k-points): 15 s on 4 vCPUs (AMD EPYC).", "Our DFT code, r²SCAN DFPT Γ-point phonons, permittivity and Born charges with their ground state (14 atoms, 96 k-points, further k-points of its own for the field's response): 38 s on 16 vCPUs (AMD EPYC).", "pydefect, finite-size charge corrections, 11 runs: 2 to 3 s each on 4 vCPUs (Intel Xeon), summing to 23 s.", "Its runs, timed or not, include those on the perfect crystal, and any on an element, but not those behind its hull of competing phases."]}}